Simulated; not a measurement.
{"formula": "CsH", "space_group": "Fm-3m", "property": "the volume at which its energy is least, and the bulk modulus", "method": {"name": "AFQMC on the volume, starting from the crystal as relaxed in r²SCAN+rVV10", "program": "Our DFT code; VASP 6.6.1", "by_quantity": ["bulk modulus: AFQMC, under hydrostatic pressure; in a supercell of 8 atoms, carried to the infinite crystal by the RPA", "volume: AFQMC; in a supercell of 8 atoms, carried to the infinite crystal by the RPA"], "in_general": "Auxiliary-field quantum Monte Carlo (AFQMC), without a constraint, in a supercell of up to 168 electrons, carried to the infinite crystal by Hartree–Fock and the random-phase approximation (RPA). It takes three volumes, without vibrations. For twelve simple crystals its volumes lay 0.9% above the measurements in Goldzak et al. (2022) on average, and r²SCAN's 1.2%. Its bulk moduli missed by 2% (at most 8%), and r²SCAN's by 3%. Our DFT code does the random walk, with harder atomic datasets than a ground state's, at their own cutoff. VASP gives Hartree–Fock and the RPA. Our own scripts choose the supercells, extrapolate in the basis and the k-mesh, and add the parts.", "caveats": ["Our DFT code calculated the energy by auxiliary-field quantum Monte Carlo (AFQMC) at 28.09, 31.04 and 34.30 Å³ per atom, in a supercell of 8 atoms at one k-point, with a basis made from PBEsol's orbitals. VASP carried it to the infinite crystal by the random-phase approximation (RPA) on Hartree–Fock orbitals.", "The errors are judged from the walk's noise, and from our tests on other crystals against measurements and in larger supercells."]}, "notes": ["Our DFT code calculated the energy by auxiliary-field quantum Monte Carlo (AFQMC) at 28.09, 31.04 and 34.30 Å³ per atom, in a supercell of 8 atoms at one k-point, with a basis made from PBEsol's orbitals. VASP carried it to the infinite crystal by the random-phase approximation (RPA) on Hartree–Fock orbitals.", "The errors are judged from the walk's noise, and from our tests on other crystals against measurements and in larger supercells. The curve's shape is r²SCAN+rVV10's: the volume takes only its slope from AFQMC, and the bulk modulus its curvature too."], "structure": {"cell": {"a": 6.285}, "sites": [["Cs", "4a", 0, 0, 0], ["H", "4b", 0.5, 0.5, 0.5]], "relaxed_in": "r²SCAN+rVV10", "starting_structure": "a measured one from the Crystallography Open Database"}, "values": {"volume_by_AFQMC_in_Å³_per_atom": 31.39, "correction_by_AFQMC_to_the_volume_in_%": 1.1, "bulk_modulus_by_AFQMC_in_GPa": 11}, "notes_on_the_results": {"notes": ["Volume by AFQMC: 31.39 ± 0.58 Å³ per atom, with the atoms at rest, which is 1.1% larger than r²SCAN+rVV10's 31.04. That makes a = 6.309 ± 0.039 Å. The difference is no more than the error, so it doesn't settle which volume is the larger.", "Bulk modulus by AFQMC: 11 ± 2 GPa, at that volume. On the same path r²SCAN+rVV10 gives 11 GPa, at its own volume.", "From the smallest volume to the largest, AFQMC's energy changes by −6 meV per atom, and r²SCAN+rVV10's by −2. Of AFQMC's, Hartree–Fock gives −104, the RPA's correlation 86 and the walk 13.", "Found in the same way, and set against r²SCAN+rVV10's, the volume with Hartree–Fock alone is far over 5% larger, and with the RPA on Hartree–Fock orbitals it is about 5% larger."], "on_the_method": {"uncertainty_of_the_calculation": {"bulk modulus": "2.0 GPa", "volume": "0.58 Å³ per atom"}}}, "run_times": {"this_calculation": ["Our DFT code, PBEsol ground state (2 atoms, 4×4×4 k-mesh): 2 s on 4 vCPUs (AMD EPYC).", "Our DFT code, r²SCAN+rVV10 relaxation in a fixed cell, 3 runs (2 atoms, 9×9×9 k-mesh, 1 step): 3 s each on 4 vCPUs (AMD EPYC), summing to 9 s.", "Our DFT code, free-projection AFQMC energy with its PBEsol orbitals, 3 runs (8 atoms, 1 k-point, 40 correlated electrons, 130 orbitals, statistical error of 0.5 meV per atom): 2.4 to 7.3 min each on 16 vCPUs (AMD EPYC), summing to 17 min."]}}